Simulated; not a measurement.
{"property": "hyperfine couplings of a paramagnetic defect, as ESR and ENDOR would see them", "host": "monoclinic HfO₂", "formula": "HfO2", "defect": "La on a site of Hf next to Sn on a site of Hf", "symbol": "La_Hf–Sn_Hf", "charge": 0, "spin_S": "1/2", "method": "Every coupling is calculated by DFT, and not measured, in the plane-wave PAW program VASP 6.6.1 (a patched build), with the tensors as in Szász, Hornos, Marsman and Gali (Phys. Rev. B 88, 075202). Each is under its method's name: the screened hybrid HSE06; DD-PBE0, an unscreened hybrid with a share of 1/ε∞ = 0.22 of exact exchange (with ε∞ from r²SCAN in our DFT code); the meta-GGA r²SCAN; or the GGA PBEsol. With less exact exchange a trapped carrier tends to spread further. The cell has 144 sites, on r²SCAN's lattice from our DFT code, with the Γ point alone, a cutoff of 400 eV and the PAW files Hf_sv, La_GW, O and Sn_d_GW. The starting structure and the spin came from an earlier search over sites, shapes and spins, in r²SCAN and HSE06 in our DFT code. HSE06 relaxed it at that spin, aiming at forces under 0.05 eV/Å. Each method was then made self-consistent at that one structure and spin, from HSE06's orbitals. The contact term includes VASP's perturbative term for the core's polarisation at O, which VASP finds with a GGA's potential in every method. It leaves out the frozen core's polarisation at Hf, La and Sn. No quadrupole coupling is given for La and Hf, as the field gradient there depends too much on the PAW file or on spin–orbit coupling. The calculation is scalar-relativistic, with no spin–orbit coupling, and so has no g shift and no orbital term. It has no vibrations either. Nuclear spins, moments and abundances are from EasySpin's table, after Stone (IAEA INDC(NDS)-0658 and 0650).", "lab_check": "For nuclei other than transition-metal guests' own, the method passed its check against 73 measured couplings of 45 centres: HSE06's median error in a coupling's size was 7%, with 65 within 30%. DD-PBE0's was 7%, r²SCAN's 10% and PBEsol's 19%. HSE06's median error in 16 measured quadrupole couplings' sizes was 8%, and 58 of 71 centres had the point group of their source's model. Signs weren't checked, and many of the measured values were read from abstracts or from others' tables. Another 8 measured centres have no finished calculation.", "known_error": "In tests in HSE06 on a few centres, the largest coupling of the atom with the most spin changed by up to 7% in a cell twice as large (5 centres, in SiC, AlN, Si₃N₄ and HfO₂), by up to 3% with a higher cutoff and finer grids (9 centres), and by under 1% when relaxed further (10). In the first two of those tests, weaker couplings changed by up to 11% and 6%. All of those were at the Γ point. For five more centres in smaller cells of InGaZnO₄, In₂O₃ and ZnO, three of them at a mean-value point, the higher cutoff and finer grids changed none by over 4%. In narrower gaps the spin reaches further, and the errors are larger: for Se⁺ in Si, in PBEsol, 512 sites on a mesh changed the nearest Si's coupling by about 20%, and a weaker one by over a factor of two. Each PAW file was tested on a few small radicals or free ions, against all-electron X2C in PySCF in the same functional, with the coupling's operator by our own code. Each isotope below has VASP's error in a for the worst test with s-like spin, and for the worst with pure p or d spin, whose a comes from polarisation alone, where there was such a test. Those errors are percentages of the all-electron HSE06 value, and a positive one lies on the side away from zero. With p or d spin, much of r²SCAN's and PBEsol's difference from HSE06 in a is this error in the core's treatment, so b and the atoms' spins compare the functionals more fairly. The field gradients weren't tested in that way. Quadrupole couplings of B, Zn, Ga, Ge and In may be somewhat off. Searching 61 defects again, with three times the random moves, found a lower state at 7 of their 183 stable charges (4%).", "definitions": "Couplings are for H = S·A·I, with the state's whole spin S, and include the sign of the isotope's magnetic moment. The isotropic part a is the contact term. The axial part b is half of the dipolar principal value of largest size, so an axial tensor has a + 2b along its axis and a − b across it. At g = 2, 28.0 MHz splits a line by 1 mT. Vzz is the electric field gradient's principal value of largest size, and η is |Vxx − Vyy|/|Vzz|. In the methods other than HSE06, b and Vzz are from the principal values whose axes lie nearest to HSE06's. An atom's spin is the net spin, in electrons, of all the space that is nearer to it than to any other atom, so a vacancy's is shared among its neighbours. The parts by angular momentum are those within its PAW sphere, which misses much of a diffuse orbital and can take in some of a neighbour's. Places are in Å from the defect's middle. They and the axes are in the Cartesian frame of the primitive cell below. A small v is a vacancy.", "structure_in_HSE06": {"in_words": "One La lies on a 7-fold site of Hf, with 7 O at 2.23 to 2.48 Å. One Sn lies on a 7-fold site of Hf, with 6 O at 2.00 to 2.13 Å. Those two atoms are 3.82 Å apart.", "atoms_as_element_x_y_z_spin": ["La -1.36 1.32 0.28 0.01", "Sn 1.36 -1.32 -0.28 -0.01", "O 0.76 0.28 0.78 0.37", "O -0.45 -2.17 -0.38 0.00", "O 2.44 -2.72 -1.33 0.00", "O 2.05 -2.48 1.28 0.00", "O 0.51 -0.41 -1.94 0.00", "O 2.90 -0.06 -1.04 0.00", "O -0.32 3.17 -0.42 0.00", "O -2.34 -0.15 -1.22 0.00", "O -0.71 2.13 2.40 0.00", "O -2.73 -0.21 1.58 0.00", "O -2.71 2.56 -1.38 0.00", "O -3.15 2.62 1.39 0.01", "O 2.66 0.10 1.75 0.58"]}, "spin_on_all_atoms_by_element": {"HSE06": {"Hf": -0.02, "La": 0.01, "O": 1.01, "Sn": -0.01}, "DD-PBE0": {"Hf": -0.02, "La": 0.01, "O": 1.01, "Sn": -0.01}, "r²SCAN": {"Hf": -0.02, "La": 0.02, "O": 1.01, "Sn": 0.0}, "PBEsol": {"Hf": -0.01, "La": 0.02, "O": 1.0, "Sn": 0.0}}, "isotopes": {"¹³⁹La": {"I": "7/2", "γ/2π_MHz/T": 6.061, "Q_barn": 0.2, "natural_abundance_percent": 99.91, "tests_on_radicals": {"with pure d spin": "none", "with s-like spin": {"all_electron_a_in_HSE06_MHz": 2920, "VASP's_error_percent": {"HSE06": -8, "r²SCAN": -11, "PBEsol": -17}}, "VASP's_error_in_b_in_HSE06_percent": -2}}, "¹¹⁹Sn": {"I": "1/2", "γ/2π_MHz/T": -15.966, "natural_abundance_percent": 8.59, "tests_on_radicals": {"with s-like spin": {"all_electron_a_in_HSE06_MHz": -4108, "VASP's_error_percent": {"HSE06": -2, "r²SCAN": -3, "PBEsol": 4}}, "with pure p spin": {"all_electron_a_in_HSE06_MHz": -1134, "VASP's_error_percent": {"HSE06": -9, "r²SCAN": -22, "PBEsol": 8}}, "VASP's_error_in_b_in_HSE06_percent": 0}}, "¹⁷O": {"I": "5/2", "γ/2π_MHz/T": -5.774, "Q_barn": -0.0256, "natural_abundance_percent": 0.038, "tests_on_radicals": {"with s-like spin": {"all_electron_a_in_HSE06_MHz": -275, "VASP's_error_percent": {"HSE06": 3, "r²SCAN": 15, "PBEsol": 6}}, "with pure p spin": {"all_electron_a_in_HSE06_MHz": -58.8, "VASP's_error_percent": {"HSE06": 5, "r²SCAN": 69, "PBEsol": 19}}, "VASP's_error_in_b_in_HSE06_percent": 2}}, "¹⁷⁷Hf": {"I": "7/2", "γ/2π_MHz/T": 1.728, "Q_barn": 3.37, "natural_abundance_percent": 18.6, "tests_on_radicals": {"with pure d spin": "none", "with s-like spin": {"all_electron_a_in_HSE06_MHz": 511, "VASP's_error_percent": {"HSE06": 10, "r²SCAN": 10, "PBEsol": 12}}, "VASP's_error_in_b_in_HSE06_percent": -7}}}, "about_the_shells": "No symmetry was imposed on the runs. The approximate point group has those of the crystal's operations that keep the nearby atoms within 0.07 Å (0.2 Å in a flexible network, if its bonds match), and the main spins and their couplings within 15%, in HSE06 or on a mesh if one was run. Spins and tensors are averaged over it, since the supercell and its k-point often have less symmetry than the defect. Where they split like nuclei by more than that, the group found is too low. A shell is the nuclei of one element that lie about as far from the defect's middle and whose principal values match within about 5% of the largest, by symmetry or by chance. Its values are their mean, and its place, neighbours and axis are those of one of them. Only the defect's own atoms, those with the most spin and the most strongly coupled are given, and none that lies nearly as close to the defect's image in the next cell. The values are for one frozen structure, whose spin can be gathered on fewer atoms than ESR finds. A real centre that hops or tunnels between like distortions shows their average, and one on another of the host's sites may differ.", "approximate_point_group": "C1", "shells": [{"nucleus": "¹³⁹La", "count": 1, "role": "the defect's own", "place_Å": "-1.36 1.32 0.28", "from_the_nearest_atom_with_the_most_spin_Å": 4.45, "neighbours": "7 O at 2.23 to 2.48 Å", "spin_on_each_atom": {"HSE06": 0.014, "DD-PBE0": 0.015, "r²SCAN": 0.016, "PBEsol": 0.019}, "spin_in_its_sphere_in_HSE06": {"s": 0.002, "p": 0.009, "d": 0.002, "f": 0.002}, "isotropic_a_MHz": {"HSE06": 86.9, "DD-PBE0": 87.4, "r²SCAN": 102, "PBEsol": 79.9}, "axial_b_MHz": {"HSE06": 24.0, "DD-PBE0": 24.5, "r²SCAN": 27.2, "PBEsol": 30.6}, "principal_values_in_HSE06_MHz": [135, 63.1, 62.7], "axis_of_b_in_HSE06": "0.84 -0.49 0.22"}, {"nucleus": "¹¹⁹Sn", "count": 1, "role": "the defect's own", "place_Å": "1.36 -1.32 -0.28", "from_the_nearest_atom_with_the_most_spin_Å": 2.79, "neighbours": "6 O at 2.00 to 2.13 Å", "spin_on_each_atom": {"HSE06": -0.005, "DD-PBE0": -0.005, "r²SCAN": -0.004, "PBEsol": -0.003}, "spin_in_its_sphere_in_HSE06": {"s": -0.002, "p": -0.004, "d": -0.001}, "isotropic_a_MHz": {"HSE06": 76.4, "DD-PBE0": 73.5, "r²SCAN": 72.2, "PBEsol": 70.9}, "axial_b_MHz": {"HSE06": 4.02, "DD-PBE0": 3.75, "r²SCAN": 3.54, "PBEsol": 2.31}, "principal_values_in_HSE06_MHz": [84.5, 73.5, 71.3], "axis_of_b_in_HSE06": "-0.06 0.67 0.74"}, {"nucleus": "¹⁷O", "count": 1, "role": "the one with the most spin in HSE06", "place_Å": "2.66 0.10 1.75", "neighbours": "1 O at 2.14 Å and 3 Hf at 2.16 to 2.18 Å", "spin_on_each_atom": {"HSE06": 0.581, "DD-PBE0": 0.573, "r²SCAN": 0.54, "PBEsol": 0.484}, "spin_in_its_sphere_in_HSE06": {"s": 0.012, "p": 0.498}, "isotropic_a_MHz": {"HSE06": -65.0, "DD-PBE0": -61.3, "r²SCAN": -92.5, "PBEsol": -42.1}, "core's_part_of_a_in_HSE06_MHz": 80.9, "axial_b_MHz": {"HSE06": -94.3, "DD-PBE0": -93.1, "r²SCAN": -88.1, "PBEsol": -76.7}, "principal_values_in_HSE06_MHz": [-254, 29.7, 29.0], "axis_of_b_in_HSE06": "0.82 0.16 0.55", "quadrupole_coupling_eQVzz/h_MHz": {"HSE06": -9.02, "DD-PBE0": -8.87, "r²SCAN": -8.09, "PBEsol": -6.8}, "η_in_HSE06": 0.15}, {"nucleus": "¹⁷O", "count": 1, "place_Å": "0.76 0.28 0.78", "from_the_nearest_atom_with_the_most_spin_Å": 2.14, "neighbours": "1 Sn at 2.00 Å, 1 Hf at 2.09 Å, 1 O at 2.14 Å and 1 La at 2.41 Å", "spin_on_each_atom": {"HSE06": 0.37, "DD-PBE0": 0.371, "r²SCAN": 0.365, "PBEsol": 0.353}, "spin_in_its_sphere_in_HSE06": {"s": 0.009, "p": 0.323}, "isotropic_a_MHz": {"HSE06": -54.4, "DD-PBE0": -51.5, "r²SCAN": -68.5, "PBEsol": -35.9}, "core's_part_of_a_in_HSE06_MHz": 53.2, "axial_b_MHz": {"HSE06": -61.8, "DD-PBE0": -61.8, "r²SCAN": -60.8, "PBEsol": -56.3}, "principal_values_in_HSE06_MHz": [-178, 7.77, 6.96], "axis_of_b_in_HSE06": "0.92 -0.11 0.38", "quadrupole_coupling_eQVzz/h_MHz": {"HSE06": 6.03, "DD-PBE0": 6.0, "r²SCAN": 5.67, "PBEsol": 5.52}, "η_in_HSE06": 0.61}, {"nucleus": "¹⁷⁷Hf", "count": 1, "place_Å": "0.96 1.07 2.70", "from_the_nearest_atom_with_the_most_spin_Å": 2.17, "neighbours": "7 O at 2.00 to 2.34 Å", "spin_on_each_atom": {"HSE06": -0.015, "DD-PBE0": -0.014, "r²SCAN": -0.013, "PBEsol": -0.01}, "spin_in_its_sphere_in_HSE06": {"s": -0.001, "p": -0.001, "d": -0.015}, "isotropic_a_MHz": {"HSE06": -23.4, "DD-PBE0": -22.4, "r²SCAN": -20.2, "PBEsol": -15.5}, "axial_b_MHz": {"HSE06": -0.81, "DD-PBE0": -0.8, "r²SCAN": -0.8, "PBEsol": -0.71}, "principal_values_in_HSE06_MHz": [-25.0, -23.4, -21.8]}, {"nucleus": "¹⁷O", "count": 1, "place_Å": "4.85 -0.45 3.24", "from_the_nearest_atom_with_the_most_spin_Å": 2.7, "neighbours": "3 Hf at 2.05 to 2.12 Å", "spin_on_each_atom": {"HSE06": 0.025, "DD-PBE0": 0.025, "r²SCAN": 0.031, "PBEsol": 0.037}, "spin_in_its_sphere_in_HSE06": {"s": 0.001, "p": 0.022}, "isotropic_a_MHz": {"HSE06": -5.42, "DD-PBE0": -5.21, "r²SCAN": -6.82, "PBEsol": -3.64}, "core's_part_of_a_in_HSE06_MHz": 3.57, "axial_b_MHz": {"HSE06": -4.5, "DD-PBE0": -4.6, "r²SCAN": -5.48, "PBEsol": -6.08}, "principal_values_in_HSE06_MHz": [-14.4, -1.0, -0.84], "axis_of_b_in_HSE06": "0.77 -0.42 0.49", "quadrupole_coupling_eQVzz/h_MHz": {"HSE06": 0.72, "DD-PBE0": 0.68, "r²SCAN": 0.53, "PBEsol": 0.57}, "η_in_HSE06": 0.87}, {"nucleus": "¹⁷⁷Hf", "count": 1, "place_Å": "3.55 1.50 0.34", "from_the_nearest_atom_with_the_most_spin_Å": 2.18, "neighbours": "7 O at 2.03 to 2.21 Å", "spin_on_each_atom": {"HSE06": -0.006, "DD-PBE0": -0.006, "r²SCAN": -0.006, "PBEsol": -0.005}, "spin_in_its_sphere_in_HSE06": {"p": -0.001, "d": -0.006}, "isotropic_a_MHz": {"HSE06": -10.3, "DD-PBE0": -10.0, "r²SCAN": -10.3, "PBEsol": -8.76}, "axial_b_MHz": {"HSE06": -0.55, "DD-PBE0": -0.53, "r²SCAN": -0.55, "PBEsol": -0.41}, "principal_values_in_HSE06_MHz": [-11.4, -10.0, -9.55], "axis_of_b_in_HSE06": "0.42 0.73 -0.54"}, {"nucleus": "¹⁷⁷Hf", "count": 1, "place_Å": "3.16 -1.59 3.00", "from_the_nearest_atom_with_the_most_spin_Å": 2.16, "neighbours": "7 O at 2.02 to 2.30 Å", "spin_on_each_atom": {"HSE06": -0.002, "DD-PBE0": -0.002, "r²SCAN": -0.002, "PBEsol": 0.0}, "spin_in_its_sphere_in_HSE06": {"d": -0.002}, "isotropic_a_MHz": {"HSE06": -8.96, "DD-PBE0": -8.79, "r²SCAN": -10.6, "PBEsol": -9.2}, "axial_b_MHz": {"HSE06": 1.12, "DD-PBE0": 1.13, "r²SCAN": 1.06, "PBEsol": 1.16}, "principal_values_in_HSE06_MHz": [-10.3, -9.82, -6.73], "axis_of_b_in_HSE06": "0.04 0.77 -0.63"}], "agreement_between_methods": {"about": "Each is against HSE06. The overlap is 1 − Σ|s − s′|/Σ(|s| + |s′|) over all atoms, and is 1 where their spins are the same. The counts and the mean are over the shells above that have a principal value of 5 MHz or more in HSE06, and the mean is of the changes' sizes, in the principal value whose axis lies nearest to that of HSE06's largest. DD-PBE0 has nearly HSE06's share of exact exchange in this host, so their agreement is little test.", "DD-PBE0": {"overlap_of_the_atoms'_spins": 0.99, "shells_with_the_same_sign_of_a": "8 of 8", "same_strongest_shell": true, "mean_change_in_the_largest_principal_value_percent": 2}, "r²SCAN": {"overlap_of_the_atoms'_spins": 0.96, "shells_with_the_same_sign_of_a": "8 of 8", "same_strongest_shell": true, "mean_change_in_the_largest_principal_value_percent": 11}, "PBEsol": {"overlap_of_the_atoms'_spins": 0.89, "shells_with_the_same_sign_of_a": "8 of 8", "same_strongest_shell": true, "mean_change_in_the_largest_principal_value_percent": 14}}, "host_crystal": {"space_group": "P2_1/c", "primitive_cell_Å": ["5.1136 0.0000 -0.0068", "0.0000 5.1816 0.0000", "-0.8647 0.0000 5.2237"], "supercell_matrix": [[-1, 2, -1], [1, 2, 1], [2, -1, -1]], "nearest_image_Å": 12.4}, "run_times": ["a rough start in PBEsol or PBEsol+U, an HSE06 relaxation, and the couplings in HSE06 and then in the three other methods, in VASP (144 atoms): 11,508 s on 16 vCPUs (AMD EPYC)."]}